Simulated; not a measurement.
{"formula": "C8H40N4O16P4", "space_group": "P2_1/c", "property": "Bader charges", "method": {"name": "r²SCAN+rVV10, with Bader's analysis of the density", "program": "our DFT code", "known_error": "In our tests on over 100 crystals, our DFT code's and VASP's mean charges of an element differed by 0.01 e in the median, and by about 0.3 e at most, in perchlorates, where our DFT code's match a calculation with all the electrons."}, "notes": ["Sites are numbered by element in the order of the structure's list, and are given only where an element's atoms differ by 0.05 e or more.", "A Bader charge is not an oxidation state: in a salt it's usually smaller, and in an alloy it also counts how the atoms share the space.", "Our own script averages the atoms' charges, and gives any maximum of the density on a bond between two like atoms of a non-metal or metalloid to those atoms.", "The remaining notes are on the crystal's structure and ground state.", "The gap in r²SCAN+rVV10 is typically 20 to 30% too narrow, by our tests."], "values": {"mean_charges_e": {"C": 0.26, "H": 0.28, "P": 3.87, "O": -1.52, "N": -1.14}, "charges_of_unlike_sites_e": {"H1": 0.67, "H2": 0.67, "H3": 0.06, "H4": 0.08, "H5": 0.51, "H6": 0.07, "H7": 0.67, "H8": 0.07, "H9": 0.11, "H10": 0.05, "H11": 0.52, "O1": -1.52, "O2": -1.49, "O3": -1.54, "O4": -1.52}, "mean_basin_volumes_Å3": {"C": 9.7, "H": 4.4, "P": 2.8, "O": 16.8, "N": 10.7}}, "structure": {"cell": {"a": 6.754, "b": 9.06, "c": 9.445, "beta": 92.67}, "sites": [["C", "4e", 0.2064, 0.1433, 0.7468], ["C", "4e", 0.273, 0.1118, 0.355], ["H", "2a", 0, 0, 0], ["H", "2b", 0.5, 0, 0], ["H", "4e", 0.0499, 0.1484, 0.7689], ["H", "4e", 0.1216, 0.1115, 0.3903], ["H", "4e", 0.1907, 0.157, 0.1472], ["H", "4e", 0.2269, 0.079, 0.6513], ["H", "4e", 0.2607, 0.7048, 0.1865], ["H", "4e", 0.29, 0.0939, 0.8355], ["H", "4e", 0.3194, 0.0002, 0.3294], ["H", "4e", 0.3737, 0.1584, 0.4365], ["H", "4e", 0.4252, 0.2091, 0.1929], ["P", "4e", 0.2449, 0.6803, 0.4806], ["O", "4e", 0.0328, 0.6193, 0.4524], ["O", "4e", 0.231, 0.6827, 0.0829], ["O", "4e", 0.3313, 0.7336, 0.3448], ["O", "4e", 0.3716, 0.5623, 0.5593], ["N", "4e", 0.2801, 0.2048, 0.2262]], "relaxed_in": "r²SCAN+rVV10", "starting_structure": "a calculated one from the Materials Project"}, "ground_state": {"method": "r²SCAN+rVV10", "program": "our DFT code", "energy_above_hull_meV_per_atom": 60, "magnetic_order": "none"}, "run_times": {"this_property": ["Our DFT code, r²SCAN+rVV10 single point with Bader charges (72 atoms, 72 k-points): 38 s on 16 vCPUs (AMD EPYC)."]}}